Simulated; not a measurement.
{"formula": "FePd2Pt9", "space_group": "P4/mmm", "property": "altermagnetism and spin splitting", "method": {"name": "r²SCAN", "program": "dft", "known_error": "Its classing of a given order agreed with a second analysis for all 137 antiferromagnets in our tests, so it is as sure as the calculated order and structure."}, "notes": ["The values leave out spin–orbit coupling.", "The remaining notes are on the crystal's structure and ground state.", "r²SCAN puts the magnetic metals Cr, Fe and Co too low in energy beside many of their compounds, so one that has been made can seem unstable, most of all where that element is among its competing phases.", "r²SCAN can give a metal moments that are too large, or that the real one lacks, and can choose the wrong order."], "values": {"is_altermagnet": false, "largest_spin_moment_within_a_sphere_μB": 3.57}, "structure": {"cell": {"a": 3.911, "c": 11.77}, "sites": [["Fe", "1a", 0, 0, 0], ["Pd", "2g", 0, 0, 0.3318], ["Pt", "1c", 0.5, 0.5, 0], ["Pt", "2e", 0, 0.5, 0.5], ["Pt", "2h", 0.5, 0.5, 0.3298], ["Pt", "4i", 0, 0.5, 0.1604]], "relaxed_in": "r²SCAN", "starting_structure": "a calculated one from the Alexandria database"}, "ground_state": {"method": "r²SCAN", "program": "dft", "energy_above_hull_meV_per_atom": 1, "magnetic_order": "antiferromagnetic"}, "notes_on_the_results": {"notes": ["In the calculated order, spins are parallel out to 11.73 Å, and opposed in all of the Fe–Fe pairs at 11.77 Å and in none at 12.37 Å. The real crystal's pattern can be another.", "It isn't an altermagnet, since a translation takes one spin's atoms to the other's, which makes the two spins' bands the same at every k-point. None of the orders that were searched is one."]}}